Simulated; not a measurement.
{"formula": "C", "space_group": "P6_3/mmc", "property": "a calculation that gave no result", "of": {"calculation": "a search for hops corrected by DFT", "settings": {"ion": "C", "by": "interstitial", "directions": 1}}, "method": {"name": "a search for hops corrected by DFT, for the crystal as relaxed in r²SCAN+rVV10", "program": "UPET 0.3.1, and the DFT code"}, "caution": "The crystal's structure or ground state is in some doubt; see the notes after the results.", "structure": {"cell": {"a": 2.455, "c": 6.679}, "sites": [["C", "2b", 0, 0, 0.25], ["C", "2c", "1/3", "2/3", 0.25]], "relaxed_in": "r²SCAN+rVV10", "starting_structure": "a measured one from the Crystallography Open Database"}, "ground_state": {"method": "r²SCAN+rVV10", "program": "dft", "energy_above_hull_meV_per_atom": 0, "magnetic_order": "none"}, "notes_on_the_results": {"notes": ["No barrier is given for interstitial C, since one candidate hop was only screened, and not followed to its saddle, and the learned potential errs too much for this defect to be sure that this hop isn't the lowest. The search ran in the learned potential PET-MAD, in a supercell of 48 atoms that repeats every 8.3 Å, with the crystal's lattice held. The interstitial is neutral, since the crystal is a metal. As the potential relaxes it in this supercell, without DFT, the interstitial can rest in several forms. Form A is a pair of C atoms 1.54 Å apart that share one C2 site. Form B, which is 0.20 eV higher, is a pair of C atoms 1.52 Å apart that share one C1 site. In r²SCAN+rVV10, form A is the lowest, and form B is 0.02 eV higher. Energies are counted from the interstitial's lowest form, and the potential's values, in the same supercell, are in brackets. Those, and the lengths of the hops, come from structures that the potential relaxed and DFT didn't. The interstitial's hop calculated in r²SCAN+rVV10 is one from form A to form B, in which 3 atoms move together, by 1.41, 0.78 and 0.76 Å, with its saddle at 0.05 eV (0.22). The potential's own energies, on structures that it relaxed and DFT didn't, give 0.22 eV in this supercell. Taken as they stand, DFT's give a path in the ab plane at 0.05 eV. That figure fails a check, so it may be far off, and doesn't count as a value. DFT starts each form from the potential's structure, and can relax it into another, so two forms with one energy in DFT may have become the same. The potential's own figures are also in doubt, since the top of a hop that may decide the barrier changes from 0.22 to 0.50 eV between supercells of 48 and 288 atoms. Within one search, any second potential only recalculates the energies, with no atom moved, and its figures aren't given here.", "The remaining notes are on the crystal's structure and ground state.", "The ground state's bands, in r²SCAN+rVV10, touch or overlap only slightly, and that functional can close a real gap."]}, "run_times": {"this_calculation": ["The learned potential PET-MAD, relaxations and nudged elastic bands for an interstitial's hops (49 atoms, at least 1 path, minima and saddles relaxed again with 289 atoms): 16 min on 16 vCPUs (AMD EPYC).", "The learned potential PET-MAD, finite-difference Hessian to precondition DFT's steps, 3 runs (49 atoms): 47 to 50 s each on 4 vCPUs (AMD EPYC), summing to 2.4 min.", "r²SCAN+rVV10 single point, 7 runs (49 atoms, 5×5×5 k-mesh): 28 to 76 s each on 16 vCPUs, summing to 6.3 min.", "Together these used 6.2 vCPU-hours."]}}